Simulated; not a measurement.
{"formula": "TiCrP", "space_group": "P-62m", "property": "orbital make-up of the electronic states", "method": {"name": "r²SCAN, with Löwdin's projections of the states", "program": "our DFT code", "known_error": "In our tests on 61 crystals, our DFT code and VASP agreed within 0.05 eV on a centre and 1 point on a share nine times in ten, but another choice of orbitals often changes a share by 10 to 60% of itself, and typically moves a centre by 0.1 eV, or by 0.3 for an early metal's d and 0.7 for a metal's p."}, "notes": ["Our DFT code projects the states on free atoms' orbitals, made orthogonal by Löwdin's method, and our own script averages over energy, so counts and shares are approximate.", "A shell's centre is the mean energy of the middle 80% of its filled states, over all its element's atoms, and its marks are the means around their 10% and 90% points. Its count includes its share of the bonds, so a formally empty shell has one too.", "Energies are from the Fermi level, and states are counted down to −17 eV. A shell may have gaps between its marks, so its centre is a mean and needn't be a level. Weight in a distant band can pull a mark far out, and the centre too.", "Densities of states are of both spins, and are converged to about 5%, except beside narrow peaks and in dips. Those at the Fermi level are averaged over about 0.1 eV, so beside a steep edge they take in its tail.", "The rest of the states lies in shells that aren't named, such as most elements' outer s, or in no orbital, as between the atoms. Most metals' empty p shells aren't projected on, so their neighbours' counts and shares take in part of that weight."], "caution": "The crystal's structure or ground state is in some doubt; see the notes after the results.", "values": {"filled_shells": {"Ti 3d": {"electrons_per_atom": 3.0, "centre_eV": -2.41, "lower_mark_eV": -6.3, "upper_mark_eV": -0.6}, "Cr 3d": {"electrons_per_atom": 5.4, "centre_eV": -1.85, "lower_mark_eV": -5.2, "upper_mark_eV": -0.4}, "P 3p": {"electrons_per_atom": 3.7, "centre_eV": -4.87, "lower_mark_eV": -6.6, "upper_mark_eV": -2.8}}, "states_at_the_fermi_level_per_eV_per_atom": 0.4, "mean_states_per_eV_per_atom_in_ranges_from_the_fermi_level": {"−1.5 to 0 eV": 0.78, "−0.3 to 0 eV": 0.62, "0 to 0.3 eV": 0.36, "0 to 1.5 eV": 0.74}, "shares_at_the_fermi_level_percent": {"Cr 3d": 67, "Ti 3d": 25, "P 3p": 4, "the rest": 4}, "states_at_the_fermi_level_per_eV_per_atom_of_its_element": {"Ti 3d": 0.3, "Cr 3d": 0.81, "P 3p": 0.053}}, "structure": {"cell": {"a": 6.378, "c": 3.235}, "sites": [["Ti", "3f", 0.4048, 0, 0], ["Cr", "3g", 0.7466, 0, 0.5], ["P", "1a", 0, 0, 0], ["P", "2d", "1/3", "2/3", 0.5]], "relaxed_in": "r²SCAN", "starting_structure": "a measured one from the Crystallography Open Database"}, "ground_state": {"method": "r²SCAN", "program": "our DFT code", "energy_above_hull_meV_per_atom": 0, "magnetic_order": "ferromagnetic"}, "notes_on_the_results": {"notes": ["Within 1.5 eV of the Fermi level the density of states, per eV and atom and averaged over about 0.1 eV, is highest (1.63) at +1.15 eV. Within 1.5 eV of the Fermi level it is lowest (0.21) at +0.45 eV.", "The remaining notes are on the crystal's structure and ground state.", "Learned potentials relaxed some other structures of this formula and put them higher, and DFT didn't calculate them, so one may still be lower.", "DFT often gives a metal weak moments that the real one lacks, so this one's may not be real."]}, "run_times": {"this_property": ["Our DFT code, r²SCAN single point with density of states (9 atoms, 539 k-points, 2,880-point k-mesh for the density of states, spin-polarised): 26 s on 16 vCPUs (AMD EPYC)."]}}